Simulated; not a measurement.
{"formula": "GaAlAs2", "space_group": "I-42d", "property": "barrier to an ion's migration", "of": {"ion": "As", "charge": -3, "mechanism": "vacancy", "path": "the easiest"}, "method": {"name": "r²SCAN in a supercell, on paths from nudged elastic bands in the learned potential PET-MAD", "program": "The DFT code, with UPET 0.3.1 and ASE 3.30 for the paths", "known_error": "Ions with a charge of over 2, whose supercells err more, weren't tested against measurements, but plain r²SCAN missed 15 measured barriers of other vacancies by 0.12 eV on average."}, "notes": ["The remaining notes are on the crystal's structure and ground state.", "The gap in r²SCAN is typically 20 to 30% too narrow, by our tests."], "structure": {"cell": {"a": 5.672, "c": 11.349}, "sites": [["Ga", "4a", 0, 0, 0], ["Al", "4b", 0, 0, 0.5], ["As", "8d", 0.2501, 0.25, 0.125]], "relaxed_in": "r²SCAN", "starting_structure": "a calculated one from the Alexandria database"}, "values": {"barrier_eV": null}, "ground_state": {"method": "r²SCAN", "program": "dft", "energy_above_hull_meV_per_atom": 4, "magnetic_order": "none"}, "notes_on_the_results": {"notes": ["No barrier is given, since with the charge of As as a simple ion, the vacancy's supercell has no gap left, so either that isn't its charge or the supercell is too small.", "The search ran in the learned potential PET-MAD, in a supercell of 64 atoms that repeats every 11.3 Å, with the crystal's lattice held. The vacancy is made by removing As³⁻, against a uniform background charge. A real vacancy may take a lower charge than that.", "Energies are counted from the vacancy's lowest form, and the potential's values, with the same correction for the cell's size, are in brackets. Those values and all of the potential's other figures below come from structures that the potential relaxed and DFT didn't. The hop calculated in r²SCAN is one of 4.01 Å along ⟨110⟩, with its saddle at 1.99 eV (1.98).", "DFT's steps broke off before they had settled the saddle at 1.99 eV, so that energy is only the last step's, and is no result. The potential's own energies, on structures that it relaxed and DFT didn't, give 1.98 eV. Taken as they stand, DFT's give a path along a, or along a like direction in a separate row at 1.99 eV, which includes −0.17 eV for the cell's size, from structures that the potential relaxed and DFT didn't. That figure comes from a run that broke down, so it is no result.", "In the supercell the potential has 2.15 eV for the saddle that limits its own easiest path, and on the same structures, with no atom moved, a second potential, PET-OMat, has 2.31 eV."]}, "run_times": {"this_property": ["The learned potential PET-MAD, relaxations and nudged elastic bands for a vacancy's hops, then single points of the smaller cell in PET-OMat (63 atoms, at least 4 paths, minima and saddles relaxed again with 319 atoms): 53 min on 16 vCPUs (AMD EPYC).", "The learned potential PET-MAD, finite-difference Hessian to precondition DFT's steps, 2 runs (63 atoms): 45 to 49 s each on 4 vCPUs (Intel Xeon).", "r²SCAN single point, 2 runs (63 atoms, 1 k-point, charged cell): 46 to 52 s each on 4 vCPUs (AMD EPYC).", "r²SCAN single point, 11 runs (63 atoms, 1 k-point, charged cell): 25 to 40 s each on 4 vCPUs (AMD EPYC), summing to 5.8 min.", "Together these used 15 vCPU-hours."]}}